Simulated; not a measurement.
{"formula": "TeSe2", "space_group": "R-3m", "property": "refractive index and optical absorption", "method": {"name": "r²SCAN+rVV10 by independent particles, moved to HSE06's gap, without excitons, local fields, phonons or spin–orbit coupling", "program": "dft", "known_error": "In our tests on 54 crystals with direct gaps over 1.2 eV, it missed the refractive index measured below the gap by 3% on average, while Abbe numbers were about a quarter too high, and absorption near the edge was often only half the measured."}, "notes": ["Local fields would lower the index and the absorption most for light polarised perpendicular to its layers. In our tests on four layered semiconductors, that index less the one within the layers was 0.2 to 0.6 too high, so a large birefringence may be half the real one, and a small one many times too small or of the wrong sign. If p, d or f levels of Te form a band edge, spin–orbit coupling mixes them, which can brighten a weak or forbidden transition, though not one that parity forbids, and can shrink the spread between polarisations.", "Coordinates of k are in the reciprocal axes of the conventional cell."], "caution": "Some of these results are doubtful; see the notes after them.", "structure": {"cell": {"a": 3.92, "c": 20.69}, "sites": [["Te", "3a", 0, 0, 0], ["Se", "6c", 0, 0, 0.4141]], "relaxed_in": "r²SCAN+rVV10", "starting_structure": "a calculated one from the Open Quantum Materials Database"}, "values": {"refractive_index_at_long_wavelengths": 4.25, "electronic_permittivity": 18.1, "refractive_index_at_589_nm": 5.11, "refractive_index_at_589_nm_by_polarisation": {"across c": 5.48, "along c": 4.46}, "birefringence_at_long_wavelengths": 0.644, "birefringence_at_589_nm": 1.014, "abbe_number": null, "onset_of_direct_absorption_at_1_per_μm_eV": 1.08, "onset_above_band_gap_eV": 0.63, "onset_of_direct_absorption_at_10_per_μm_eV": 1.55, "direct_absorption_at_589_nm_per_μm": 39, "efficiency_of_an_ideal_solar_cell_0.5_μm_thick_by_direct_absorption_percent": 8.0}, "ground_state": {"method": "r²SCAN+rVV10", "program": "dft", "energy_above_hull_meV_per_atom": 48, "magnetic_order": "none"}, "notes_on_the_results": {"notes": ["Every transition is moved up by 0.23 eV, which makes the least direct gap 0.90 eV, as in HSE06. The band gap in HSE06 is 0.44 eV, and without phonons nothing is absorbed between the two.", "The transition across r²SCAN+rVV10's least direct gap, at the zone-boundary point k = (0, 0, 1.5), is weak: its Kane energy 2|p|²/m is 0.68 eV, as a mean over polarisations (0.00 across c and 2.0 along c). The first transition at that point whose mean Kane energy is 1 eV or more lies 0.94 eV higher.", "Some polarisation reaches 1 per μm at 0.93 eV, and at 1.14 eV all of them do, a spread of 0.21 eV. By axis, it is first reached at 1.14 eV across c and 0.93 eV along c.", "Up to 8 eV, the mean ε₂, smoothed, has peaks of 30 at 3.4 eV, 2.0 at 6.4 eV and 1.8 at 7.3 eV.", "Light of 589 nm lies above the direct gap, so the index there is the real part of a complex one, which we haven't tested and which can change fast with the wavelength. The mean index doesn't rise from 656 nm to 486, where it is 5.21 and 4.47, so it has no Abbe number.", "Sunlight (AM1.5G) offers 66.8 mA/cm² above the band gap of 0.44 eV, of which a film 500 nm thick on a mirror, with no reflection at its front, absorbs 47.5 by direct transitions. With only the radiative loss of a perfect absorber with that gap, a film's efficiency would be 8.0%. With so indirect a gap a real film also absorbs with a phonon's help, as silicon does, and could be far more efficient.", "Spin–orbit coupling, which is left out, narrows the least direct gap by 0.17 eV, and may move the onsets by as much. A solar cell's efficiency could be far from this one.", "The onsets share the error of HSE06's gap. In our tests on 27 semiconductors to which it gave under 1 eV, HSE06 missed the measured gap by 0.2 eV on average.", "The remaining notes are on the crystal's structure and ground state.", "The crystal lies 48 meV per atom above another structure of this formula, one from the Materials Project in space group C2, whose strongest bonds, judged by their lengths, form chains.", "In r²SCAN+rVV10, a gap as narrow as this crystal's is often half the real one, or less."]}, "run_times": {"this_property": ["HSE06 single point with band energies, 2 runs (3 atoms, 196 k-points, bands at 3 k-points): 20 to 24 s each on 16 vCPUs (Intel Xeon).", "r²SCAN+rVV10 single point with independent-particle optics, 2 runs (3 atoms, 392 k-points): 6 s (1 k-point for the optics, 6 empty bands) and 61 s (17 empty bands) on 4 vCPUs (AMD EPYC).", "Together these used 16 vCPU-minutes."]}}